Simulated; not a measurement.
{"formula": "RbSb4F13", "space_group": "I4/m", "property": "Bader charges", "method": {"name": "r²SCAN+rVV10, with Bader's analysis of the density", "program": "our DFT code", "known_error": "In our tests on over 100 crystals, our DFT code's and VASP's mean charges of an element differed by 0.01 e in the median, and by about 0.3 e at most, in perchlorates, where our DFT code's match a calculation with all the electrons."}, "notes": ["Sites are numbered by element in the order of the structure's list, and are given only where an element's atoms differ by 0.05 e or more.", "A Bader charge is not an oxidation state: in a salt it's usually smaller, and in an alloy it also counts how the atoms share the space.", "Our own script averages the atoms' charges, and gives any maximum of the density on a bond between two like atoms of a non-metal or metalloid to those atoms.", "The values leave out spin–orbit coupling.", "The remaining notes are on the crystal's structure and ground state.", "The gap of a halide in r²SCAN+rVV10 is typically 25 to 35% too narrow, by our tests."], "caution": "The crystal's structure or ground state is in some doubt; see the notes after the results.", "values": {"mean_charges_e": {"Rb": 0.92, "Sb": 2.22, "F": -0.75}, "charges_of_unlike_sites_e": {"F1": -0.82, "F2": -0.76, "F3": -0.74}, "mean_basin_volumes_Å3": {"Rb": 22.4, "Sb": 18.3, "F": 14.6}}, "structure": {"cell": {"a": 9.95, "c": 5.753}, "sites": [["Rb", "2a", 0, 0, 0], ["Sb", "8h", 0.2233, 0.4976, 0], ["F", "2b", 0, 0, 0.5], ["F", "8h", 0.0654, 0.6178, 0], ["F", "16i", 0.1151, 0.2087, 0.2596]], "relaxed_in": "r²SCAN+rVV10", "starting_structure": "a calculated one from the Materials Cloud three-dimensional crystals database, as copied in the data set Massive Atomic Diversity"}, "ground_state": {"method": "r²SCAN+rVV10", "program": "our DFT code", "energy_above_hull_meV_per_atom": 71, "magnetic_order": "none"}, "notes_on_the_results": {"notes": ["The remaining notes are on the crystal's structure and ground state.", "The crystal lies 71 meV per atom above another structure of this formula, one built by analogy with a form of KSb₄F₁₃, in space group I-4."]}, "run_times": {"this_property": ["Our DFT code, r²SCAN+rVV10 single point with Bader charges (18 atoms, 160 k-points): 9 s on 16 vCPUs (AMD EPYC)."]}}